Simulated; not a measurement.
{"formula": "Rb3SBr", "space_group": "Pnma", "property": "band gap", "method": {"name": "HSE06, without phonons or spin–orbit coupling, but for the values that name the coupling", "program": "dft", "known_error": "In our tests on 150 semiconductors to which it gave 1 to 4 eV, HSE06 missed the measured gap by 0.3 eV on average, and was up to about 1 eV too narrow in ionic ones."}, "values": {"band_gap_eV": 2.69, "gap_type": "direct", "valence_top_at": "Γ", "conduction_bottom_at": "Γ", "least_direct_gap_eV": 2.69, "band_gap_with_spin_orbit_eV": 2.69}, "structure": {"cell": {"a": 8.46, "b": 4.965, "c": 18.077}, "sites": [["Rb", "4c", 0.0124, 0.25, 0.0952], ["Rb", "4c", 0.1375, 0.25, 0.712], ["Rb", "4c", 0.3667, 0.25, 0.952], ["S", "4c", 0.2655, 0.25, 0.5497], ["Br", "4c", 0.1508, 0.25, 0.2985]], "relaxed_in": "r²SCAN+rVV10", "starting_structure": "a calculated one from the Alexandria database"}, "ground_state": {"method": "r²SCAN+rVV10", "program": "dft", "energy_above_hull_meV_per_atom": 34, "band_gap_eV": 2.1, "magnetic_order": "none"}, "notes_on_the_results": {"notes": ["Spin–orbit coupling doesn't change the gap in r²SCAN on this structure, and so is taken not to change HSE06's."]}, "run_times": {"this_property": ["HSE06 single point with band energies (20 atoms, 18 k-points, bands at 6 k-points): 34 s on 32 vCPUs (Intel Xeon).", "r²SCAN single point, 2 runs (20 atoms): 14 s (12 k-points) and 38 s (48 k-points) on 4 vCPUs (Intel Xeon).", "r²SCAN single point with band energies (20 atoms, 12 k-points, bands at 36 k-points): 17 s on 16 vCPUs (Intel Xeon).", "r²SCAN single point with band energies (20 atoms, 12 k-points, bands at 4 k-points): 16 s on 4 vCPUs (Intel Xeon).", "r²SCAN+SOC single point with band energies (20 atoms, 12 k-points, with a search for the band edges over many further k-points): 37 s on 16 vCPUs (Intel Xeon).", "Together these used 37 vCPU-minutes.", "Of these, the runs added for a study of the band edges with spin–orbit coupling (methods run: r²SCAN, r²SCAN+SOC) used 19 vCPU-minutes.", "A calculation may also rest on runs that weren't added for it."]}}